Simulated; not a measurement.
{"formula": "KHgTlTe", "space_group": "F-43m", "property": "spin–orbit splittings at the band edges", "method": {"name": "r²SCAN with spin–orbit coupling", "program": "dft", "known_error": "In our tests on 11 semiconductors with no atom heavier than tellurium, r²SCAN's split-off energies were typically 5% under the measured ones (in Carrier and Wei, arXiv:cond-mat/0403409), while its gaps are usually too narrow, and its spin splittings have had only one test against measurement (Sakano et al., arXiv:1205.3005)."}, "notes": ["The bands, and so the gap, were made self-consistent with spin–orbit coupling, with no atom moved.", "The remaining notes are on the crystal's structure and ground state.", "The gap in r²SCAN+rVV10 is typically 20 to 30% too narrow, by our tests.", "With spin–orbit coupling a gap in r²SCAN+rVV10 is usually too narrow, so it needn't be nearer the real one than the gap without."], "structure": {"cell": {"a": 8.055}, "sites": [["K", "4a", 0, 0, 0], ["Hg", "4c", 0.25, 0.25, 0.25], ["Tl", "4b", 0.5, 0.5, 0.5], ["Te", "4d", 0.75, 0.75, 0.75]], "relaxed_in": "r²SCAN+rVV10", "starting_structure": "a calculated one from the Alexandria database"}, "values": {"r²SCAN_gap_without_the_coupling_eV": 1.48, "r²SCAN_gap_with_the_coupling_eV": 0.94, "valence_top_at": "W", "conduction_bottom_at": "W", "valence_spin_splitting_meV": 310, "conduction_spin_splitting_meV": 460}, "ground_state": {"method": "r²SCAN+rVV10", "program": "dft", "energy_above_hull_meV_per_atom": 33, "magnetic_order": "none"}, "notes_on_the_results": {"notes": ["Without the coupling, neither edge is a threefold level that lies clear of the other bands, so no split-off energy is given.", "Spins at the valence edge: the band's two branches lie 307 meV apart. The edge is a valley away from the k-points at which time reversal makes them meet, so it has no linear coefficient.", "Spins at the conduction edge: the band's two branches lie 459 meV apart. The edge is a valley away from the k-points at which time reversal makes them meet, so it has no linear coefficient."]}, "run_times": {"this_property": ["r²SCAN single point, 2 runs (4 atoms): 3 s (4×4×4 k-mesh) and 6 s (7×7×7 k-mesh) on 4 vCPUs (Intel Xeon).", "r²SCAN single point with band energies, 2 runs (4 atoms, 4×4×4 k-mesh): 5 s (bands at 38 k-points) and 13 s (bands at 33 k-points) on 4 vCPUs (Intel Xeon).", "r²SCAN+SOC single point with band energies (4 atoms, 4×4×4 k-mesh, with a search for the band edges over many further k-points): 7 s on 16 vCPUs (AMD EPYC).", "Together these used 3.7 vCPU-minutes."]}}